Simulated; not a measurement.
{"formula": "C4H20MnN2O10S2", "space_group": "P-1", "property": "effective masses", "method": {"name": "r²SCAN+U+rVV10 without spin–orbit coupling or phonons, as the bare bands' conductivity masses, averaged over each edge's carriers at 300 K", "program": "The DFT code and BoltzTraP2 26.3.1"}, "notes": ["A carrier's mass is the harmonic mean over directions.", "The distance to the next band is the least at one k-point, among the states within 0.1 eV of the edge.", "The moments are held in their order, which a real crystal may have lost at 300 K. Another order, even of nearly the same energy, can halve or double a heavy mass.", "Values are capped at 50 mₑ. A heavier mass is only rough, and the interpolation's noise can make it far too light.", "These masses can depend strongly on the U, and with the same U two codes differed by a quarter in one of our tests. Real carriers in such a crystal may hop as small polarons, which are left out.", "The remaining notes are on the crystal's structure and ground state.", "In our tests on oxides of divalent Mn or Ni, the gap in r²SCAN with a U was mostly too narrow, by up to 1.8 eV.", "r²SCAN+U+rVV10 can choose the wrong magnetic order, or give one to a crystal that really has none."], "caution": "Some of these results are doubtful; see the notes after them.", "structure": {"cell": {"a": 5.413, "b": 6.613, "c": 9.799, "alpha": 106.69, "beta": 96.28, "gamma": 100.02}, "sites": [["N", "2i", 0.0968, 0.9025, 0.3734], ["H", "2i", 0.0165, 0.3871, 0.5798], ["H", "2i", 0.0588, 0.1279, 0.7097], ["H", "2i", 0.1019, 0.6489, 0.8029], ["H", "2i", 0.1693, 0.4544, 0.1652], ["H", "2i", 0.2149, 0.8146, 0.5558], ["H", "2i", 0.2006, 0.2166, 0.3611], ["H", "2i", 0.2403, 0.8447, 0.3199], ["H", "2i", 0.3465, 0.1773, 0.5213], ["H", "2i", 0.4383, 0.5222, 0.7478], ["H", "2i", 0.467, 0.7713, 0.7767], ["Mn", "1a", 0, 0, 0], ["C", "2i", 0.0407, 0.785, 0.4787], ["C", "2i", 0.17, 0.1403, 0.4445], ["O", "2i", 0.0509, 0.3188, 0.1551], ["O", "2i", 0.2376, 0.1131, 0.857], ["O", "2i", 0.3423, 0.9726, 0.129], ["O", "2i", 0.3565, 0.6299, 0.7213], ["O", "2i", 0.4217, 0.688, 0.2248], ["S", "2i", 0.4767, 0.7813, 0.1004]], "relaxed_in": "r²SCAN+U+rVV10 (U = 1.7 eV on Mn)", "starting_structure": "a measured one from the Crystallography Open Database"}, "values": {"electron_mass_mₑ": 1.8, "electron_masses_by_direction_mₑ": {"at 15° from a": 0.98, "at 14° from c": 2.2, "at 11° from the normal to the ac plane": 5.0}, "electron_density_of_states_mass_mₑ": 2.0, "effective_density_of_conduction_states_at_300_K_per_cm3": 7.3e+19, "distance_to_the_next_conduction_band_of_its_spin_eV": 0.04, "hole_mass_mₑ": "over 50", "hole_masses_by_direction_mₑ": {"at 20° from [1−11]": "over 50", "at 9° from [111]": "over 50", "at 28° from a": "over 50"}, "hole_density_of_states_mass_mₑ": 15, "effective_density_of_valence_states_at_300_K_per_cm3": 1.5e+21, "distance_to_the_next_valence_band_of_its_spin_eV": 0.06}, "ground_state": {"method": "r²SCAN+U+rVV10", "program": "dft", "energy_above_hull_meV_per_atom": 105, "magnetic_order": "antiferromagnetic"}, "notes_on_the_results": {"notes": ["Holes: 57 mₑ at 20° from [1−11], 120 at 9° from [111] and 590 at 28° from a, with a harmonic mean of 110. Their density-of-states mass, with all bands and valleys, is 15.2 mₑ. At the edge's own wavevector, the next band of its spin lies 0.08 eV lower. Among the states within 0.1 eV of the edge, that vertical distance falls to about 0.06 eV.", "The magnetic cell is twice as large as the crystal's primitive cell. That folds the bands, so the next band can be the same one, brought from another wavevector."], "on_the_method": {"known_error": "We have no test on magnets or on bands as narrow as its holes', whose masses depend strongly on the functional and the U, and whose real carriers often hop as small polarons."}}, "run_times": {"this_property": ["r²SCAN+U+rVV10 single point with band energies, 5 runs (78 atoms, 72 k-points, spin-polarised): from 80 s (bands at 50 k-points) to 5.0 min (bands at 299 k-points) on 16 vCPUs (AMD EPYC), summing to 17 min.", "BoltzTraP2, band interpolation and Boltzmann transport (78 atoms, 14 bands, 574 irreducible k-points): 9 s on 4 vCPUs (Intel Xeon).", "Together these used 4.5 vCPU-hours."]}}